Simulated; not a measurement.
{"formula": "Ti3CoPt2", "space_group": "P4/mmm", "property": "orbital make-up of the electronic states", "method": {"name": "r²SCAN, with Löwdin's projections of the states", "program": "our DFT code", "known_error": "In our tests on 61 crystals, our DFT code and VASP agreed within 0.05 eV on a centre and 1 point on a share nine times in ten, but another choice of orbitals often changes a share by 10 to 60% of itself, and typically moves a centre by 0.1 eV, or by 0.3 for an early metal's d and 0.7 for a metal's p."}, "notes": ["Our DFT code projects the states on free atoms' orbitals, made orthogonal by Löwdin's method, and our own script averages over energy, so counts and shares are approximate.", "A shell's centre is the mean energy of the middle 80% of its filled states, over all its element's atoms, and its marks are the means around their 10% and 90% points. Its count includes its share of the bonds, so a formally empty shell has one too.", "Energies are from the Fermi level, and states are counted down to −12 eV, or −17 for Ti 3d. A shell may have gaps between its marks, so its centre is a mean and needn't be a level. Weight in a distant band can pull a mark far out, and the centre too.", "Densities of states are of both spins, and are converged to about 5%, except beside narrow peaks and in dips. Those at the Fermi level are averaged over about 0.1 eV, so beside a steep edge they take in its tail.", "The rest of the states lies in shells that aren't named, such as most elements' outer s, or in no orbital, as between the atoms. Most metals' empty p shells aren't projected on, so their neighbours' counts and shares take in part of that weight.", "These states are calculated without spin–orbit coupling, which would split Pt 5d.", "The remaining notes are on the crystal's structure and ground state.", "r²SCAN puts the magnetic metals Cr, Fe and Co too low in energy beside many of their compounds, so one that has been made can seem unstable, most of all where that element is among its competing phases.", "r²SCAN can give a metal moments that are too large, or that the real one lacks, and can choose the wrong order."], "caution": "The crystal's structure or ground state is in some doubt; see the notes after the results.", "values": {"filled_shells": {"Ti 3d": {"electrons_per_atom": 2.9, "centre_eV": -2.34, "lower_mark_eV": -5.3, "upper_mark_eV": -0.3}, "Co 3d": {"electrons_per_atom": 7.8, "centre_eV": -2.79, "lower_mark_eV": -4.2, "upper_mark_eV": -1.5}, "Pt 5d": {"electrons_per_atom": 8.9, "centre_eV": -4.33, "lower_mark_eV": -5.8, "upper_mark_eV": -2.5}}, "states_at_the_fermi_level_per_eV_per_atom": 0.84, "mean_states_per_eV_per_atom_in_ranges_from_the_fermi_level": {"−1.5 to 0 eV": 0.63, "−0.3 to 0 eV": 0.63, "0 to 0.3 eV": 0.95, "0 to 1.5 eV": 1.24}, "shares_at_the_fermi_level_percent": {"Ti 3d": 72, "Pt 5d": 12, "Co 3d": 6, "the rest": 9}, "states_at_the_fermi_level_per_eV_per_atom_of_its_element": {"Ti 3d": 1.21, "Co 3d": 0.32, "Pt 5d": 0.31}}, "structure": {"cell": {"a": 2.894, "c": 10.559}, "sites": [["Ti", "1a", 0, 0, 0], ["Ti", "2g", 0, 0, 0.3547], ["Co", "1d", 0.5, 0.5, 0.5], ["Pt", "2h", 0.5, 0.5, 0.183]], "relaxed_in": "r²SCAN", "starting_structure": "a calculated one from the Alexandria database"}, "ground_state": {"method": "r²SCAN", "program": "our DFT code", "energy_above_hull_meV_per_atom": 55, "magnetic_order": "ferromagnetic", "kind_of_order_is_decided_in_this_method": false}, "notes_on_the_results": {"notes": ["Within 1.5 eV of the Fermi level the density of states, per eV and atom and averaged over about 0.1 eV, is highest (1.58) at +0.85 eV. Within 1.5 eV of the Fermi level it is lowest (0.56) at −0.30 eV.", "The remaining notes are on the crystal's structure and ground state.", "The magnetic order is undecided, since the lowest states are too close to rank with confidence."]}, "run_times": {"this_property": ["Our DFT code, r²SCAN single point with density of states, 2 runs (6 atoms, 3,703-point k-mesh for the density of states, spin-polarised): 26 s (1,620 k-points) and 42 s (576 k-points) on 16 vCPUs (AMD EPYC)."]}}